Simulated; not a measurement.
{"formula": "V2Co3Ru", "space_group": "Cmmm", "property": "magnetocrystalline anisotropy and orbital moments", "method": {"name": "r²SCAN with spin–orbit coupling, in the projected form, by second variation, summed by tetrahedra", "program": "dft", "known_error": "On 20 ferromagnetic metals in our tests, given their measured structures and orders, it had the measured easy direction for 16 and the anisotropy constant within a factor of two for 10, but another order can reverse its sign. r²SCAN has no unique form for spins that can tilt. On 60 random magnets with small cells, in the DFT code but with smearing, older PAW data and coarser k-meshes, the spin–orbit part in its multicollinear form, which we trust less, differed from the projected form's by a median of 21%, and had the other sign for 6. In the projected form, second variation came within 10% of self-consistent runs for 56 of the 58 of those that had both."}, "notes": ["The anisotropy is for 0 K, and includes the dipolar energy. We haven't tested the orbital moments against measurements.", "The remaining notes are on the crystal's structure and ground state.", "r²SCAN puts the magnetic metals Cr, Fe and Co too low in energy beside many of their compounds, so one that has been made can seem unstable, most of all where that element is among its competing phases.", "r²SCAN can give a metal moments that are too large, or that the real one lacks, and can choose the wrong order."], "structure": {"cell": {"a": 3.649, "b": 11.065, "c": 3.531}, "sites": [["V", "4i", 0, 0.3374, 0], ["Co", "2c", 0.5, 0, 0.5], ["Co", "4j", 0, 0.167, 0.5], ["Ru", "2a", 0, 0, 0]], "relaxed_in": "r²SCAN", "starting_structure": "a calculated one from the Alexandria database"}, "values": {"anisotropy_constant_MJ_per_m3": 0.39, "anisotropy_energy_meV_per_magnetic_atom": 0.057, "easy_axis": "c", "hard_axis": "a", "direction_is_clear_of_the_k_point_error": true, "orbital_moments_μB": {"spins along c": {"Co1": 0.062, "Co2": 0.062}, "spins along b": {"Co1": 0.06, "Co2": 0.056}}}, "ground_state": {"method": "r²SCAN", "program": "dft", "energy_above_hull_meV_per_atom": 107, "magnetic_order": "antiferromagnetic"}, "notes_on_the_results": {"notes": ["In the calculated order, spins are opposed in all of the Co2–Co2 pairs at 2.59 Å and in all of the Co1–Co2 pairs at 2.60 Å. An element's sites are numbered as they come in the structure. The real crystal's pattern can be another.", "Spin–orbit coupling is added to the collinear state by second variation. In r²SCAN the spin moments within atomic spheres are Co1 ±1.40, Co2 ±1.41 μB.", "The easiest direction is c. Spins along b cost 0.057 meV per magnetic atom more, and along a, the hardest, 0.119. The barrier between the first two is K = 0.387 MJ/m³, to within about 0.024 from the k-points and how they are summed.", "In meV per magnetic atom, the energy along b less that along c is made of +0.047 from spin–orbit coupling in second variation with smearing, +0.001 from removing the smearing and +0.010 from the dipolar fields between the atoms (without a sample's shape). Half the change in each element's spin–orbit energy is V +0.011, Co +0.073, Ru −0.040. That splits what two elements cause together equally between them, and would add up to the first part if second order were exact.", "Orbital moments are means over a site's atoms, projected on orthogonalised (Löwdin) atomic orbitals, in second variation, and positive where parallel to the atom's spin.", "The dipolar part is summed over the spin density of the run without spin–orbit coupling. It leaves out each atom's field on itself, taking an atom to be all the points that lie nearest to it. With touching spheres as the atoms, it would be +0.009 meV per magnetic atom, in place of +0.010.", "In its projected form, r²SCAN sees the spin density only along the direction that is being tested, so a tilt of the spins away from that direction has no exchange field.", "The finest k-mesh has 2,880 points. The directions' energies are summed on it by tetrahedra, which have no smearing but converge more slowly with the k-mesh. The density, the spin and orbital moments and the elements' shares have a Gaussian smearing of 0.1 eV. The PAW data and the cutoff, of 561 eV, are the defaults of the DFT code."]}, "run_times": {"this_property": ["r²SCAN single point (12 atoms, 360 k-points, spin-polarised): 30 s on 8 vCPUs (Intel Xeon).", "NumPy and SciPy, dipolar sum over the spin density: 5 s on 8 vCPUs (Intel Xeon).", "r²SCAN single point with force-theorem magnetic anisotropy, continued from the converged state (12 atoms, 360 k-points, 2,880-point k-mesh for the non-self-consistent bands, spin-polarised): 5.7 min on 8 vCPUs (Intel Xeon).", "Together these used 50 vCPU-minutes."]}}